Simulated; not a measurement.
{"step": "SiFN(CH3)2* → N(CH3)2* + SiF*", "face": "C54-TiSi₂(131)", "about": "Part of a network of reactions for the thermal atomic layer deposition of TiSi2 on itself. The slab was cut from the crystal at rev-vdW-DF2's lattice (a = 4.805, b = 8.267, c = 8.541 Å), and is 7.5 Å thick, with its lowest 50% of atoms held and Si and Ti outermost. In rev-vdW-DF2 its surface energy is 10% above that of the lowest face that was tried, (111), at chemical potentials midway between those of the film's equilibria with its two neighbouring solids. In rev-vdW-DF2's tests of this slab with Cl, CO and an adatom, a finer k-mesh than the energies' moved an energy of adsorption by up to 0.01 eV (0.8%), a wider cell (where the site was the same) by 0.008 eV (0.5%), and more held layers by 0.01 eV (0.7%), where the percentages are of those energies' mean size. By rev-vdW-DF2's static energies this ending would take up more Si even at the film's Si-poor limit, so a lone fragment here binds to a face that would probably be partly covered. The film is taken to be this form of the crystal, though it may grow in another, or be amorphous.", "method": "Plane-wave PAW DFT in our DFT code. rev-vdW-DF2 made the structures and vibrations, from starts that learned potentials proposed, and r²SCAN+rVV10, optB88-vdW and RPBE are single points on those structures. optB88-vdW is close kin to rev-vdW-DF2, so their agreement shows little, and RPBE has no dispersion, so it binds large fragments too weakly. A star marks what is adsorbed. Each fragment is alone in its cell on a clean face, where a film that grows is crowded and rough. Energies are electronic, with no zero-point energy unless they say so. The slab is Ti24Si48, with its lowest 36 atoms held, in a cell of 1.11 nm² by 25 Å, with a dipole correction. Its k-mesh is 2×2 shifted for structures and 3×3 shifted for energies, which are extrapolated from a Gaussian smearing of 0.2 eV. Each energy had a search for lower electronic states. rev-vdW-DF2's also tested for a magnet, and the other methods have spin only where it found one. Wavenumbers are with the slab held still, so by the reduced mass the stretch of a bond to one of its atoms is too low, by up to about half where that atom is much the lighter. Reactants and products are each at their lowest found, and apart, from runs that aren't among those timed here. Atoms count as bonded within 1.22 times the sum of their covalent radii plus 0.1 Å, and hollows of different stacking aren't told apart.", "search": "The learned potential PET-MAD began 18 scans and 40 guesses with the bonds half made, and refined the lowest, which it also tried at 24 other places. Another learned potential climbed from 32 copies of the lowest tops. DFT tried 2 of the lowest paths, and a lower one may exist. Moves between sites and conformers are taken to be faster than the step. One calculator jumped between all these structures, which is the likely cause of any warning on its trajectory's energy.", "known_errors": ["Against 15 barriers of small molecules on Ru, Rh, Ir and NiAl, derived from measurements (three are those of functionals that match molecular beams, one of them RPBE), the mean absolute error was 0.41 eV (46% of the mean size) in rev-vdW-DF2, 0.50 (55%) in r²SCAN+rVV10, 0.35 (39%) in optB88-vdW and 0.16 (18%) in RPBE. On average rev-vdW-DF2 put the 7 from the gas 0.56 eV (77%) too low, the 5 splittings on the surface 0.29 eV (31%) too low and the 3 recombinations 0.28 eV (22%) too high. In rev-vdW-DF2, 29 differences between them of over 0.2 eV (0.87 on average) were 58% off, and 86% had the right sign. So rev-vdW-DF2 missed our pass mark (0.2 eV and 25%, with differences under 50% off and 85% right in sign). RPBE met it. Trends between faces are barely tested. No measured case had a halogen, a precursor or a large ligand, or was on Mo or a silicide.", "A random 162 steps were searched again on PET-MAD alone, about three times as hard and from another seed. In rev-vdW-DF2 its top was over 0.1 eV lower (about 14% of a typical barrier) in 24, and that much higher in 11. Only 10 of the lower ones were converged saddles that lead to the products, and those were at most 0.5 eV lower.", "As a test of the program alone, VASP made r²SCAN+rVV10 single points on the same structures for 1099 steps of smaller fragments without spin. Its barriers differed from our DFT code's by a mean 0.004 eV (0.6% of their mean size), and by at most 0.03."], "outcome": "The top is a saddle that was converged on DFT's forces, with a negative curvature along its mode. DFT relaxations from its two sides gave the structures before and after it. Those could stop at 0.05 eV/Å, so either may be a shelf and no true minimum.", "top_above_the_reactants_eV": {"rev-vdW-DF2": 0.39, "r²SCAN+rVV10": 0.45, "optB88-vdW": 0.38, "RPBE": 0.32, "range": "0.13 eV, 34% of their mean size (0.07 eV without RPBE)"}, "reaction_energy_eV": {"rev-vdW-DF2": 0.36, "r²SCAN+rVV10": 0.47, "optB88-vdW": 0.33, "RPBE": 0.16, "range": "0.31 eV, 94% of their mean size (0.14 eV without RPBE)", "signs": "agree"}, "rates": {"about": "By transition-state theory, at kT/h over the highest in free energy of the top and the two sides, with no tunnelling, diffusion or count of equivalent paths. Where two fragments meet, a constant is per site, and is to be multiplied by both coverages. The adsorbate's atoms vibrate harmonically on a rigid slab, with imaginary modes and those under 50 cm⁻¹ raised to that, which understates the entropy of what is loosely bound.", "°C": [200, 300, 400], "forward": {"rev-vdW-DF2_zero_point_change_to_the_top_eV": -0.04, "rev-vdW-DF2_prefactor_over_the_top_at_300_°C_per_s": "1.6e+13", "log10_rate_constant_per_s": {"rev-vdW-DF2": [9.4, 10.1, 10.6], "r²SCAN+rVV10": [8.7, 9.5, 10.1], "optB88-vdW": [9.5, 10.2, 10.7], "RPBE": [10.1, 10.7, 11.1], "range": [1.4, 1.2, 1.0], "range_without_RPBE": [0.8, 0.7, 0.6]}}, "backward": {"rev-vdW-DF2_zero_point_change_to_the_top_eV": 0.02, "rev-vdW-DF2_prefactor_over_the_top_at_300_°C_per_s": "3.5e+11", "log10_rate_constant_per_s": {"rev-vdW-DF2": [11.0, 11.1, 11.1], "r²SCAN+rVV10": [11.5, 11.5, 11.5], "optB88-vdW": [10.8, 10.9, 11.0], "RPBE": [9.6, 10.0, 10.2], "range": [1.9, 1.5, 1.3], "range_without_RPBE": [0.7, 0.6, 0.5]}}}, "in_rev-vdW-DF2": {"apart": {"SiFN(CH3)2*": "N to 1 Ti; Si to 3 Si and 2 Ti; F to 1 Ti", "N(CH3)2*": "N to 1 Ti", "SiF*": "Si to 3 Si and 2 Ti"}, "along_the_path": {"before": {"eV_against_the_top_on_the_structures_mesh": -0.35, "parting_N5–Si10_Å": 1.84, "bonded": "N to 1 Ti; Si to 3 Si and 2 Ti"}, "top": {"eV_against_the_top_on_the_structures_mesh": 0.0, "parting_N5–Si10_Å": 2.45, "bonded": "N to 1 Ti; Si to 3 Si and 2 Ti"}, "after": {"eV_against_the_top_on_the_structures_mesh": -0.06, "parting_N5–Si10_Å": 2.99, "bonded": "N to 1 Ti; Si to 3 Si and 2 Ti"}}, "at_the_top": {"bonds_to_the_slab_Å": {"N5–Ti(s)": [2.0], "Si10–Si(s)": [2.35, 2.39, 2.55], "Si10–Ti(s)": [2.71, 2.88]}, "own_bonds_Å": {"C1–N5": 1.47, "N5–C6": 1.47, "Si10–F11": 1.63}, "bader_charge_e": -0.57, "bader_charges_e": {"C1": 0.31, "N5": -1.13, "C6": 0.31, "Si10": 0.73, "F11": -0.87}, "work_function_eV": {"clean": 4.38, "with_it": 4.26}, "d_band_centre_of_the_bonded_atoms_when_clean_eV": 0.95, "largest_move_of_a_slab_atom_Å": 0.19, "wavenumbers_cm-1": "127i 59 92 130 135 184 198 206 211 225 267 315 352 505 788 911 1016 1057 1104 1106 1209 1379 1402 1413 1429 1431 1447 2890 2895 2941 2945 2997 3008", "structure_Å": "C1 0.00 0.00 2.95; H2 0.94 0.30 3.46; H3 -0.37 0.86 2.37; H4 -0.74 -0.25 3.73; N5 0.26 -1.15 2.08; C6 0.70 -2.30 2.87; H7 0.80 -3.19 2.25; H8 -0.01 -2.51 3.69; H9 1.69 -2.09 3.32; Si10 -1.88 -1.78 1.08; F11 -2.33 -2.00 2.63; Ti(s) 0.52 -0.99 0.10; Si(s) -0.86 -3.04 -0.67; Si(s) -3.83 -1.74 -0.56; Si(s) -2.11 0.27 -0.04; Ti(s) -3.08 -4.12 -0.09"}}, "run_times": ["a search for a fragment's poses with the learned potential PET-MAD (83 atoms): 728 s on 16 vCPUs (AMD EPYC).", "a search for a step's saddles with the learned potential PET-MAD (83 atoms): 1,199 s on 16 vCPUs (Intel Xeon).", "rev-vdW-DF2 search for a saddle and its ends in our DFT code, with the learned potential PET-MAD choosing the steps (83 atoms): 721 s on 16 vCPUs (Intel Xeon).", "rev-vdW-DF2 relaxation of a slab in our DFT code (72 atoms): 31 s on 16 vCPUs (AMD EPYC).", "rev-vdW-DF2 single point on a slab in our DFT code, with a search for lower electronic states, 3 runs (72 to 83 atoms): 14 to 344 s each on 16 vCPUs (AMD EPYC).", "r²SCAN+rVV10 single point on a slab in our DFT code, with a search for lower electronic states, 2 runs (72 to 83 atoms): 104 to 211 s each on 16 vCPUs (AMD EPYC, Intel Xeon).", "optB88-vdW single point on a slab in our DFT code, with a search for lower electronic states, 2 runs (72 to 83 atoms): 31 to 76 s each on 16 vCPUs (AMD EPYC, Intel Xeon).", "RPBE single point on a slab in our DFT code, with a search for lower electronic states, 2 runs (72 to 83 atoms): 24 to 40 s each on 16 vCPUs (AMD EPYC, Intel Xeon).", "searches for saddles and their ends with a learned potential, and not DFT (83 atoms): 23 s on one shared H100.", "rev-vdW-DF2 force constants of an adsorbate by finite differences in our DFT code, 2 runs (83 atoms): 453 to 895 s each on 16 vCPUs (AMD EPYC, Intel Xeon)."]}